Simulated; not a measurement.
{"formula": "CeAu2In4", "space_group": "Pnma", "property": "a calculation that gave no result", "of": {"calculation": "small strains"}, "method": {"name": "small strains, for the crystal as relaxed in r²SCAN", "program": "The DFT code for the ground state"}, "notes": ["The remaining notes are on the crystal's structure and ground state.", "r²SCAN leaves the 4f electron of trivalent Ce at the Fermi level, which can make an insulator a metal. A partly filled 4f shell has several states in r²SCAN, and a calculation can end in one that is up to 0.1 eV per atom above the lowest.", "r²SCAN can give a metal moments that are too large, or that the real one lacks, and can choose the wrong order."], "caution": "The crystal's structure or ground state is in some doubt; see the notes after the results.", "structure": {"cell": {"a": 18.519, "b": 4.698, "c": 7.47}, "sites": [["Ce", "4c", 0.1406, 0.25, 0.0241], ["Au", "4c", 0.2164, 0.25, 0.5345], ["Au", "4c", 0.4629, 0.25, 0.742], ["In", "4c", 0.0657, 0.25, 0.4817], ["In", "4c", 0.3104, 0.25, 0.2352], ["In", "4c", 0.3155, 0.25, 0.8265], ["In", "4c", 0.4645, 0.25, 0.357]], "relaxed_in": "r²SCAN", "starting_structure": "a measured one from the Crystallography Open Database"}, "ground_state": {"method": "r²SCAN", "program": "dft", "energy_above_hull_meV_per_atom": 0, "magnetic_order": "ferrimagnetic", "kind_of_order_is_decided_in_this_method": false}, "notes_on_the_results": {"notes": ["A strained cell's calculation didn't finish.", "The remaining notes are on the crystal's structure and ground state.", "The magnetic order is undecided, since the lowest states are too close to rank with confidence."]}, "run_times": {"this_calculation": ["r²SCAN relaxation in a fixed cell for the elastic constants, with its SCF unconverged, 7 runs (28 atoms, 180 k-points, spin-polarised): 67 min to 5.1 h each on 16 vCPUs, summing to 18 h.", "r²SCAN relaxation in a fixed cell for the elastic constants, 4 runs (28 atoms, 180 k-points, spin-polarised): from 92 min (5 steps) to 2.4 h (6 steps) on 16 vCPUs, summing to 7.5 h.", "r²SCAN relaxation in a fixed cell for the elastic constants, unfinished (28 atoms, 180 k-points, spin-polarised): 6.4 h on 16 vCPUs (AMD EPYC).", "Together these used 516 vCPU-hours."]}}